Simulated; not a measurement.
{"formula": "Dy6FeSb2", "space_group": "P-62m", "property": "electric field gradients and quadrupole couplings", "method": {"name": "r²SCAN+rVV10", "program": "our DFT code", "known_error": "In our tests on 74 crystals, none a known magnet or with a U, 83 quadrupole couplings lay typically 10% from the measured ones, but small ones can be far off, and in four salts with nearly degenerate d orbitals Fe's Mössbauer splittings were mostly 1.6 to 3 times too large."}, "notes": ["The gradients are for atoms at rest. Vzz is the tensor's principal value of largest size. A coupling is the size of eQVzz/h, for the isotope's tabulated quadrupole moment Q (Stone, IAEA, INDC(NDS)-0833, 2021). A site's number counts its element's sites in the structure's order.", "Spin–orbit coupling is left out, which can move the gradients at and beside Sb. In our tests it moved some heavy elements' by next to nothing, and Bi's in Bi₂Se₃ by over half.", "The gradients are those of the magnetic state, whose order, uneven filling of the orbitals or slight distortion can give a site a gradient or an asymmetry that the structure's symmetry forbids. Where it makes a site's atoms differ, the largest is given. An NQR line leaves out the hyperfine field of that order, which would split it.", "In our tests on five metals of lanthanides with 4f in the core, each relaxed in both codes, our DFT code's and VASP's gradients at atoms other than the lanthanide and Pt differed by up to a quarter, and small ones and their asymmetries by more.", "Any hyperfine field from the 4f moments of Dy is left out.", "The remaining notes are on the crystal's structure and ground state.", "Dy is calculated as trivalent, with its 4f electrons held in the core, so their moment and levels are left out. Its PAW file is pslibrary's, regenerated with an added f projector that was set by agreement with VASP.", "r²SCAN puts the magnetic metals Cr, Fe and Co too low in energy beside many of their compounds, so one that has been made can seem unstable, most of all where that element is among its competing phases.", "The ground state's values with spin–orbit coupling are our DFT code's without it, plus the changes that VASP finds in r²SCAN, since our DFT code can't add it with our PAW files that hold 4f electrons in the core.", "r²SCAN+rVV10 can give a metal moments that are too large, or that the real one lacks, and can choose the wrong order."], "caution": "Some of these results are doubtful; see the notes after them.", "structure": {"cell": {"a": 8.176, "c": 4.123}, "sites": [["Dy", "3f", 0.4035, 0, 0], ["Dy", "3g", 0.7623, 0, 0.5], ["Fe", "1a", 0, 0, 0], ["Sb", "2d", "1/3", "2/3", 0.5]], "relaxed_in": "r²SCAN+rVV10", "starting_structure": "a measured one from the Crystallography Open Database"}, "values": {"sites": {"Dy1": {"Vzz_1e21_V_per_m2": null}, "Dy2": {"Vzz_1e21_V_per_m2": null}, "Fe": {"Vzz_1e21_V_per_m2": -1.09, "asymmetry": 0.0}, "Sb": {"Vzz_1e21_V_per_m2": -2.18, "asymmetry": 0.0, "Vzz_axis": "along c", "isotope": "121Sb", "quadrupole_coupling_size_MHz": 28.6, "highest_NQR_line_MHz": 8.57}}}, "ground_state": {"method": "r²SCAN+rVV10", "program": "our DFT code", "energy_above_hull_meV_per_atom": 15, "magnetic_order_without_4f_moments": "ferrimagnetic", "kind_of_order_is_decided_in_this_method": false}, "notes_on_the_results": {"notes": ["In 10²¹ V/m², Vzz comes out as −3.44 (asymmetry 0.52) at Dy1 and +5.17 (asymmetry 0.02) at Dy2. That isn't given as a value, since the 4f electrons are frozen as a round shell, which leaves out their own gradient.", "By Löwdin's projections, Sb's p orbital along the axis of Vzz holds 1.31 electrons, and the two across it 1.29 each on average. These counts move charge from anions to cations, so they compare only between sites with like neighbours, and to about 0.03 electron. In our tests an imbalance of under 0.2 electron followed the gradient poorly.", "At Fe, a coarser mesh of k-points may change the gradient by up to a quarter, or by 0.04 × 10²¹ V/m² where it is small.", "The remaining notes are on the crystal's structure and ground state.", "The magnetic order is undecided, since the lowest states are too close to rank with confidence."]}, "run_times": {"this_property": ["Our DFT code, r²SCAN+rVV10 single point with electric field gradients, 2 runs (9 atoms, spin-polarised): 70 s (1,024 k-points) and 3.0 min (2,000 k-points) on 16 vCPUs (AMD EPYC).", "Our DFT code, r²SCAN+rVV10 single point (9 atoms, 576 k-points, spin-polarised): 60 s on 16 vCPUs (AMD EPYC).", "Together these used 83 vCPU-minutes."]}}